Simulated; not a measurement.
{"formula": "Sc2HfZr", "space_group": "R3m", "property": "orbital make-up of the electronic states", "method": {"name": "r²SCAN, with Löwdin's projections of the states", "program": "our DFT code", "known_error": "In our tests on 61 crystals, our DFT code and VASP agreed within 0.05 eV on a centre and 1 point on a share nine times in ten, but another choice of orbitals often changes a share by 10 to 60% of itself, and typically moves a centre by 0.1 eV, or by 0.3 for an early metal's d and 0.7 for a metal's p."}, "notes": ["Our DFT code projects the states on free atoms' orbitals, made orthogonal by Löwdin's method, and our own script averages over energy, so counts and shares are approximate.", "A shell's centre is the mean energy of the middle 80% of its filled states, over all its element's atoms, and its marks are the means around their 10% and 90% points. Its count includes its share of the bonds, so a formally empty shell has one too.", "Energies are from the Fermi level, and states are counted down to −17 eV. A shell may have gaps between its marks, so its centre is a mean and needn't be a level. Weight in a distant band can pull a mark far out, and the centre too.", "Densities of states are of both spins, and are converged to about 5%, except beside narrow peaks and in dips. Those at the Fermi level are averaged over about 0.1 eV, so beside a steep edge they take in its tail.", "The rest of the states lies in shells that aren't named, such as most elements' outer s, or in no orbital, as between the atoms. Most metals' empty p shells aren't projected on, so their neighbours' counts and shares take in part of that weight.", "The d shell of Sc is wide enough to take in part of the neighbours' states, so its weight in the filled states and at the Fermi level can be too high.", "These states are calculated without spin–orbit coupling, which would split Hf 5d."], "caution": "The crystal's structure or ground state is in some doubt; see the notes after the results.", "values": {"filled_shells": {"Sc 3d": {"electrons_per_atom": 1.8, "centre_eV": -1.09, "lower_mark_eV": -2.4, "upper_mark_eV": -0.2}, "Hf 5d": {"electrons_per_atom": 3.1, "centre_eV": -1.29, "lower_mark_eV": -2.7, "upper_mark_eV": -0.3}, "Zr 4d": {"electrons_per_atom": 3.2, "centre_eV": -1.21, "lower_mark_eV": -2.4, "upper_mark_eV": -0.3}}, "states_at_the_fermi_level_per_eV_per_atom": 1.15, "mean_states_per_eV_per_atom_in_ranges_from_the_fermi_level": {"−1.5 to 0 eV": 1.23, "−0.3 to 0 eV": 1.06, "0 to 0.3 eV": 1.33, "0 to 1.5 eV": 1.38}, "shares_at_the_fermi_level_percent": {"Sc 3d": 34, "Zr 4d": 29, "Hf 5d": 21, "the rest": 16}, "states_at_the_fermi_level_per_eV_per_atom_of_its_element": {"Sc 3d": 0.77, "Hf 5d": 0.98, "Zr 4d": 1.34}}, "structure": {"cell": {"a": 3.226, "c": 31.294}, "sites": [["Sc", "3a", 0, 0, 0], ["Sc", "3a", 0, 0, 0.1642], ["Hf", "3a", 0, 0, 0.416], ["Zr", "3a", 0, 0, 0.5814]], "relaxed_in": "r²SCAN", "starting_structure": "a calculated one from the Alexandria database"}, "ground_state": {"method": "r²SCAN", "program": "our DFT code", "energy_above_hull_meV_per_atom": 69, "magnetic_order": "antiferromagnetic", "kind_of_order_is_decided_in_this_method": false}, "notes_on_the_results": {"notes": ["Within 1.5 eV of the Fermi level the density of states, per eV and atom and averaged over about 0.1 eV, is highest (1.69) at +1.25 eV. Within 1.5 eV of the Fermi level it is lowest (0.95) at the lower end of that range.", "The remaining notes are on the crystal's structure and ground state.", "The magnetic order is undecided, since the lowest states are too close to rank with confidence. DFT often gives a metal weak moments that the real one lacks, so this one's may not be real."]}, "run_times": {"this_property": ["Our DFT code, r²SCAN single point with density of states (8 atoms, 13×13×13 k-mesh, 23×23×23 k-mesh for the density of states, spin-polarised): 4.9 min on 16 vCPUs (AMD EPYC)."]}}